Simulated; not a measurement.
{"formula": "Ca3Au2Si4", "space_group": "C2/m", "property": "relaxed structure and formation energy", "method": {"name": "r²SCAN", "program": "our DFT code", "known_error": "On alloys and other crystals with few anions or none in our tests, it missed measured formation enthalpies by 0.05 eV per atom and volumes by 1.5% on average. Its competing phases and elements may have used any of our builds. Put on one zero, their energies agreed within 0.13 meV per atom in nine of ten, but about one magnetic run in fifty ended in another state."}, "notes": ["A learned potential took the relaxation's first steps, and DFT finished it. No distortion of lower symmetry was looked for, except any that an order of spins or orbitals brings, so the crystal may be unstable against one.", "The values with spin–orbit coupling rest on a further run, with no atom moved. All the others leave it out. In our tests on six compounds, our DFT code and VASP differed by 0.01 eV per atom on average in the coupling's effect on the formation energy.", "The hull is built from a list of measured and predicted phases of these elements, in the same method. Most of those were relaxed by a learned potential and then loosely by DFT, which in a few left the potential's cell as it was.", "In our tests the cohesive energies of 22 transition metals missed by 0.4 eV per atom on average, and a compound carries its elements' errors in proportion.", "The states at the Fermi level are averaged over about 0.1 eV.", "A label such as Ca1 counts that element's sites, in the structure's order.", "The formation energy is relative to fcc Ca, fcc Au and diamond Si.", "Our list of phases has no other structure of this formula, so none was compared."], "values": {"formation_energy_eV_per_atom": -0.673, "energy_above_hull_meV_per_atom": 33, "cohesive_energy_eV_per_atom": 4.2, "band_gap_eV": 0.0, "states_at_fermi_level_per_eV_per_atom": 0.36, "unenhanced_sommerfeld_coefficient_mJ_per_K2_per_mol_of_atoms": 0.84, "density_g_per_cm3": 5.36, "volume_Å3_per_atom": 21.58, "magnetic_order": "none", "formation_energy_with_spin_orbit_eV_per_atom": -0.693, "band_gap_with_spin_orbit_eV": 0.0, "states_at_fermi_level_with_spin_orbit_per_eV_per_atom": 0.36, "dimensions_of_bonding": 3, "is_polar": false, "nearest_neighbours_Å": {"Si–Si": 2.3, "Au–Si": 2.41, "Ca–Si": 3.18, "Ca–Au": 3.21}, "neighbours": {"Ca1": "4 Au at 3.21 Å and 8 Si (4 at 3.22, 2 at 3.27 and 2 at 3.30 Å)", "Ca2": "8 Si at 3.18 to 3.33 Å and 4 Au (2 at 3.23, 1 at 3.25 and 1 at 3.26 Å)", "Au": "3 Si (2 at 2.41 and 1 at 2.42 Å) and 6 Ca at 3.21 to 3.26 Å", "Si1": "1 Si at 2.30 Å, 2 Au at 2.41 Å and 6 Ca at 3.18 to 3.33 Å", "Si2": "2 Si at 2.40 Å, 1 Au at 2.42 Å and 6 Ca (2 at 3.21, 2 at 3.22 and 2 at 3.27 Å)"}, "lowest_mixture_of_other_formulas": [{"formula": "Ca2AuSi3", "space_group": "Fmmm", "share_of_atoms": 0.667, "formation_energy_eV_per_atom": -0.688, "structure_is_by_analogy": true}, {"formula": "CaAuSi", "space_group": "Imm2", "share_of_atoms": 0.333, "formation_energy_eV_per_atom": -0.744, "structure_is_from": "OQMD"}], "energy_above_that_mixture_meV_per_atom": 33}, "structure": {"cell": {"a": 11.34, "b": 4.095, "c": 8.478, "beta": 99.34}, "sites": [["Ca", "2a", 0, 0, 0], ["Ca", "4i", 0.3341, 0, 0.3334], ["Au", "4i", 0.3895, 0, 0.7227], ["Si", "4i", 0.0515, 0, 0.3939], ["Si", "4i", 0.2778, 0, 0.9421]], "relaxed_in": "r²SCAN", "before_relaxation": {"source": "a calculated one from the Alexandria database", "space_group": "C2/m", "cell": {"a": 11.282, "b": 4.184, "c": 8.458, "beta": 99.59}, "sites": [["Ca", "2a", 0, 0, 0], ["Ca", "4i", 0.3338, 0, 0.3315], ["Au", "4i", 0.3897, 0, 0.7213], ["Si", "4i", 0.0515, 0, 0.3927], ["Si", "4i", 0.2768, 0, 0.9441]]}}, "notes_on_the_results": {"notes": ["The relaxed crystal is itself among the listed phases, one from Alexandria.", "No moments survive from a start with parallel spins."]}, "run_times": {"relaxation_and_ground_state": ["The learned potential PET-MAD, first guess at the structure, which DFT may not use (9 atoms): 9 s on 4 vCPUs (AMD EPYC).", "Our DFT code, r²SCAN single point, 2 runs (9 atoms): 11 s (200 k-points, light settings) and 18 s (48 k-points, spin-polarised) on 4 vCPUs (AMD EPYC).", "Our DFT code, r²SCAN single point, 2 runs (9 atoms): 7 s (200 k-points, spin-polarised, light settings) and 10 s (480 k-points) on 16 vCPUs (AMD EPYC).", "Our DFT code, r²SCAN relaxation (9 atoms, 200 k-points, 5 steps): 12 s on 16 vCPUs (AMD EPYC).", "Our DFT code, r²SCAN single point with band energies (9 atoms, 240 k-points, bands at 347 k-points): 13 s on 16 vCPUs (AMD EPYC).", "Our DFT code, r²SCAN single point with density of states (9 atoms, 108 k-points, 864-point k-mesh for the density of states): 9 s on 16 vCPUs (AMD EPYC).", "Our DFT code, r²SCAN+SOC single point with density of states (9 atoms, 108 k-points, 864-point k-mesh for the density of states): 34 s on 16 vCPUs (AMD EPYC).", "Together these used 25 vCPU-minutes."]}}